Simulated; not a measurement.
{"formula": "LaAuZnP2", "space_group": "P3m1", "property": "piezoelectric response", "method": {"name": "r²SCAN, from the Berry phases and stresses of strained cells, the Born charges and the vibrations at Γ, at 0 K", "program": "dft", "known_error": "In our tests of r²SCAN on three crystals like wurtzite, d₃₃ was 2 to 20% from the measured one, and a soft crystal's coefficients, or those whose electrons' and atoms' parts largely cancel, can be much further off."}, "notes": ["The values leave out spin–orbit coupling.", "The remaining notes are on the crystal's structure and ground state.", "The ground state's two gaps alone don't show whether spin–orbit coupling has inverted the bands."], "caution": "Some of these results are doubtful; see the notes after them.", "structure": {"cell": {"a": 4.189, "c": 6.857}, "sites": [["La", "1a", 0, 0, 0], ["Au", "1b", "1/3", "2/3", 0.3318], ["Zn", "1c", "2/3", "1/3", 0.6159], ["P", "1b", "1/3", "2/3", 0.7302], ["P", "1c", "2/3", "1/3", 0.2534]], "relaxed_in": "r²SCAN", "starting_structure": "a calculated one, made by putting other elements into a structure from the Materials Project or the Crystallography Open Database and relaxing it with the learned potential PET-OMat"}, "values": {"largest_longitudinal_e_C_per_m2": null, "largest_longitudinal_d_pC_per_N": null, "largest_shear_d_pC_per_N": null, "size_of_hydrostatic_d_pC_per_N": null, "largest_longitudinal_g_mV_m_per_N": null, "largest_thickness_coupling_k2_percent": null, "largest_shear_thickness_coupling_k2_percent": null, "largest_clamped_film_e31f_C_per_m2": null, "largest_harvesting_figure_GPa": null, "e_C_per_m2": null, "d_pC_per_N": null}, "ground_state": {"method": "r²SCAN", "program": "dft", "energy_above_hull_meV_per_atom": 36, "magnetic_order": "none"}, "notes_on_the_results": {"notes": ["Those differ slightly, which adds to the error of any difference between the runs, and can by itself fail a check.", "No reliable coefficients were found. A strained cell's Berry phase couldn't be found, as happens where a gap nearly closes.", "Its numbers would have been too unsure to count in any case. In r²SCAN the gap is only 0.09 eV, under our limit of 0.1 eV, below which the response to a field may not be converged.", "The remaining notes are on the crystal's structure and ground state.", "In r²SCAN, a gap as narrow as this crystal's is often half the real one, or less."]}, "run_times": {"this_property": ["r²SCAN DFPT Γ-point phonons, permittivity and Born charges with their ground state (5 atoms, 450 k-points, 3,267-point k-mesh for the density and further k-points of its own for the field's response): 3.8 min on 16 vCPUs (AMD EPYC).", "r²SCAN single point with Berry-phase polarisation (5 atoms, 847 k-points): 29 s on 4 vCPUs (Intel Xeon).", "r²SCAN single point with Berry-phase polarisation (5 atoms, 847 k-points): 2.1 min on 4 vCPUs (Intel Xeon).", "r²SCAN single point with Berry-phase polarisation, stopped by an error, 2 runs (5 atoms, 847 k-points): 17 to 30 s each on 16 vCPUs.", "Together these used 83 vCPU-minutes."]}}